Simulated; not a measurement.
{"formula": "Ca5Y7Al16Cr2Si2O48", "space_group": "P1", "property": "band gap", "method": {"name": "HSE06, without phonons or spin–orbit coupling", "program": "dft", "known_error": "In our tests on 44 magnetic insulators of 3d metals, HSE06 missed the measured gap, mostly an edge of absorption, by 0.7 eV on average, and was usually too wide."}, "notes": ["The least direct gap is taken within one spin.", "HSE06 can hold up moments and open a false gap in a compound that is really a metal, as many with one d electron or a mixed valence are.", "Coordinates of k are in the reciprocal axes of the conventional cell.", "The remaining notes are on the crystal's structure and ground state.", "r²SCAN+U can choose the wrong magnetic order, or give one to a crystal that really has none."], "caution": "The crystal's structure or ground state is in some doubt; see the notes after the results.", "values": {"band_gap_eV": 1.64, "gap_type": "indirect, but nearly direct", "valence_top_at": "zone-boundary point k = (0, 0, 0.5)", "conduction_bottom_at": "Γ", "least_direct_gap_eV": 1.66, "least_direct_gap_at": "zone-boundary point k = (0, 0, 0.5)", "sizes_of_the_largest_moments_within_atomic_spheres_μB": {"Cr": 1.66}}, "structure": {"cell": {"a": 10.391, "b": 10.394, "c": 10.425, "alpha": 109.4, "beta": 109.49, "gamma": 109.46}, "sites": [["Ca", "1a", 0, 0, 0], ["Ca", "1a", 0.003, 0.3866, 0.1351], ["Ca", "1a", 0.1223, 0.7496, 0.1284], ["Ca", "1a", 0.129, 0.2592, 0.6297], ["Ca", "1a", 0.2449, 0.8786, 0.8772], ["Y", "1a", 0.2476, 0.7617, 0.5067], ["Y", "1a", 0.4983, 0.506, 0.0016], ["Y", "1a", 0.5001, 0.3777, 0.6276], ["Y", "1a", 0.6208, 0.0071, 0.8813], ["Y", "1a", 0.6323, 0.5144, 0.3804], ["Y", "1a", 0.7531, 0.8861, 0.3801], ["Y", "1a", 0.7518, 0.2598, 0.5036], ["Al", "1a", 0.0005, 0.8766, 0.6293], ["Al", "1a", 0.0018, 0.5079, 0.505], ["Al", "1a", 0.1264, 0.0075, 0.3843], ["Al", "1a", 0.1338, 0.5141, 0.8854], ["Al", "1a", 0.2567, 0.2582, 0.0068], ["Al", "1a", 0.3744, 0.6398, 0.7558], ["Al", "1a", 0.3749, 0.1338, 0.7552], ["Al", "1a", 0.378, 0.6323, 0.2542], ["Al", "1a", 0.5007, 0.0049, 0.5058], ["Al", "1a", 0.5041, 0.8826, 0.1275], ["Al", "1a", 0.6229, 0.7547, 0.6271], ["Al", "1a", 0.6294, 0.2602, 0.1298], ["Al", "1a", 0.7531, 0.3871, 0.8812], ["Al", "1a", 0.8757, 0.6307, 0.7532], ["Al", "1a", 0.8796, 0.1352, 0.2626], ["Al", "1a", 0.8819, 0.6315, 0.2528], ["Cr", "1a", 0.3673, 0.1208, 0.2474], ["Cr", "1a", 0.8831, 0.1379, 0.7622], ["Si", "1a", 0.2506, 0.3838, 0.3813], ["Si", "1a", 0.7506, 0.7582, 0.0025], ["O", "1a", 0.0555, 0.2127, 0.9461], ["O", "1a", 0.0673, 0.6445, 0.8686], ["O", "1a", 0.07, 0.2396, 0.2552], ["O", "1a", 0.0758, 0.8132, 0.3381], ["O", "1a", 0.181, 0.0196, 0.2401], ["O", "1a", 0.1863, 0.5478, 0.0764], ["O", "1a", 0.1947, 0.9353, 0.6696], ["O", "1a", 0.197, 0.6494, 0.6518], ["O", "1a", 0.2566, 0.1125, 0.054], ["O", "1a", 0.2676, 0.5274, 0.3442], ["O", "1a", 0.2827, 0.5189, 0.8357], ["O", "1a", 0.2835, 0.1553, 0.5747], ["O", "1a", 0.298, 0.2524, 0.8564], ["O", "1a", 0.3013, 0.4401, 0.5667], ["O", "1a", 0.3625, 0.8088, 0.3602], ["O", "1a", 0.3645, 0.9393, 0.1437], ["O", "1a", 0.3826, 0.3311, 0.3684], ["O", "1a", 0.4009, 0.4531, 0.1589], ["O", "1a", 0.4607, 0.0181, 0.6592], ["O", "1a", 0.4613, 0.8352, 0.9357], ["O", "1a", 0.4768, 0.7547, 0.6762], ["O", "1a", 0.4818, 0.1219, 0.935], ["O", "1a", 0.4959, 0.1519, 0.456], ["O", "1a", 0.4998, 0.7325, 0.174], ["O", "1a", 0.5571, 0.338, 0.8361], ["O", "1a", 0.5662, 0.6258, 0.8598], ["O", "1a", 0.5723, 0.2537, 0.2743], ["O", "1a", 0.5798, 0.7164, 0.4352], ["O", "1a", 0.6693, 0.6067, 0.6313], ["O", "1a", 0.6798, 0.4566, 0.175], ["O", "1a", 0.6962, 0.0364, 0.2775], ["O", "1a", 0.6997, 0.054, 0.5571], ["O", "1a", 0.755, 0.4279, 0.7296], ["O", "1a", 0.7592, 0.7167, 0.144], ["O", "1a", 0.7732, 0.9559, 0.7702], ["O", "1a", 0.776, 0.2062, 0.1379], ["O", "1a", 0.7905, 0.941, 0.0563], ["O", "1a", 0.7922, 0.2274, 0.8651], ["O", "1a", 0.8528, 0.5127, 0.5507], ["O", "1a", 0.8555, 0.7343, 0.4293], ["O", "1a", 0.8755, 0.74, 0.9475], ["O", "1a", 0.8922, 0.5307, 0.074], ["O", "1a", 0.9511, 0.0298, 0.6424], ["O", "1a", 0.9544, 0.3126, 0.4552], ["O", "1a", 0.9705, 0.0458, 0.3718], ["O", "1a", 0.9738, 0.3121, 0.7432], ["O", "1a", 0.9813, 0.8234, 0.7663], ["O", "1a", 0.9954, 0.5552, 0.3571]], "relaxed_in": "r²SCAN+U (U = 1 eV on Cr)", "starting_structure": "a calculated one from the Materials Project"}, "ground_state": {"method": "r²SCAN+U", "program": "dft", "energy_above_hull_meV_per_atom": 32, "band_gap_eV": 0.36, "magnetic_order": "ferromagnetic", "kind_of_order_is_decided_in_this_method": false}, "notes_on_the_results": {"notes": ["Both edges belong to the majority spin.", "The remaining notes are on the crystal's structure and ground state.", "The magnetic order is undecided, since the lowest states are too close to rank with confidence."]}, "run_times": {"this_property": ["HSE06 single point with band energies (80 atoms, 8 k-points, bands at 5 k-points, spin-polarised): 7.1 min on 32 vCPUs (Intel Xeon)."]}}